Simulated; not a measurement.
{"formula": "RbCdNiCl6", "space_group": "C2", "property": "effective masses", "method": {"name": "r²SCAN+U+rVV10 without spin–orbit coupling or phonons, as the bare bands' conductivity masses, averaged over each edge's carriers at 300 K", "program": "The DFT code and BoltzTraP2 26.3.1"}, "notes": ["A carrier's mass is the harmonic mean over directions.", "The distance to the next band is the least at one k-point, among the states within 0.1 eV of the edge.", "The moments are held in their order, which a real crystal may have lost at 300 K. Another order, even of nearly the same energy, can halve or double a heavy mass.", "Values are capped at 50 mₑ. A heavier mass is only rough, and the interpolation's noise can make it far too light.", "These masses can depend strongly on the U, and with the same U two codes differed by a quarter in one of our tests. Real carriers in such a crystal may hop as small polarons, which are left out.", "The remaining notes are on the crystal's structure and ground state.", "In our tests on five chlorides and bromides, the gap in r²SCAN with a U was up to 1.5 eV too narrow.", "r²SCAN+U+rVV10 can choose the wrong magnetic order, or give one to a crystal that really has none."], "caution": "Some of these results are doubtful; see the notes after them.", "values": {"electron_mass_mₑ": 6.3, "electron_masses_by_direction_mₑ": {"along b": 2.1, "at 15° from [101]": "over 50", "at 11° from [10−1]": "over 50"}, "electron_density_of_states_mass_mₑ": 12, "effective_density_of_conduction_states_at_300_K_per_cm3": 1e+21, "distance_to_the_next_conduction_band_of_its_spin_eV": 1.77, "hole_mass_mₑ": 16, "hole_masses_by_direction_mₑ": {"along a": 7.6, "along b": 20, "normal to the ab plane": "over 50"}, "hole_density_of_states_mass_mₑ": 15, "effective_density_of_valence_states_at_300_K_per_cm3": 1.4e+21, "distance_to_the_next_valence_band_of_its_spin_eV": 0.0}, "structure": {"cell": {"a": 6.699, "b": 10.595, "c": 7.204, "beta": 93.59}, "sites": [["Rb", "2a", 0, 0, 0], ["Cd", "2b", 0, 0.6788, 0.5], ["Ni", "2b", 0, 0.3254, 0.5], ["Cl", "4c", 0.1425, 0.4767, 0.6821], ["Cl", "4c", 0.1655, 0.1806, 0.6809], ["Cl", "4c", 0.2195, 0.8161, 0.715]], "relaxed_in": "r²SCAN+U+rVV10 (U = 2.4 eV on Ni)", "starting_structure": "a calculated one from the Alexandria database"}, "ground_state": {"method": "r²SCAN+U+rVV10", "program": "dft", "energy_above_hull_meV_per_atom": 120, "magnetic_order": "antiferromagnetic", "kind_of_order_is_decided_in_this_method": false}, "notes_on_the_results": {"notes": ["Electrons: 2.10 mₑ along b, 470 at 15° from [101] and 1100 at 11° from [10−1], with a harmonic mean of 6.27. Their density-of-states mass, with all bands and valleys, is 11.9 mₑ. At the edge's own wavevector, the next band of its spin lies 1.84 eV higher. Among the states within 0.1 eV of the edge, that vertical distance falls to about 1.77 eV.", "Holes: 7.64 mₑ along a, 20.4 along b and 230 normal to the ab plane, with a harmonic mean of 16.3. Their density-of-states mass, with all bands and valleys, is 14.5 mₑ. At the edge's own wavevector, the next band of its spin lies 0.08 eV lower. Among the states within 0.1 eV of the edge, that vertical distance falls to zero.", "The gap of these bands, 0.56 eV, is well under HSE06's, 1.57, but HSE06 can overstate the gaps of such compounds, so either may be the nearer.", "The real crystal may be a metal, without these band edges.", "The magnetic cell is twice as large as the crystal's primitive cell. That folds the bands, so the next band can be the same one, brought from another wavevector.", "The remaining notes are on the crystal's structure and ground state.", "The magnetic order is undecided, since the lowest states are too close to rank with confidence.", "The gap depends on the order: in r²SCAN+U+rVV10 and on the same k-points, another state, with a net moment of 1.0 μB per formula unit, has a gap that is 0.05 eV narrower."], "on_the_method": {"known_error": "We have no test on magnets or on bands as narrow as its electrons' and holes', whose masses depend strongly on the functional and the U, and whose real carriers often hop as small polarons."}}, "run_times": {"this_property": ["r²SCAN+U+rVV10 single point with band energies, 5 runs (18 atoms, 96 k-points, spin-polarised): from 47 s (bands at 2 k-points) to 3.5 min (bands at 320 k-points) on 16 vCPUs (Intel Xeon), summing to 11 min.", "BoltzTraP2, band interpolation and Boltzmann transport (18 atoms, 20 bands, 213 irreducible k-points): 5 s on 4 vCPUs (AMD EPYC).", "Together these used 3.0 vCPU-hours."]}}